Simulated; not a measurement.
{"formula": "MnAu6Zn5", "space_group": "P2/m", "property": "magnetic ground state among collinear orders", "method": {"name": "r²SCAN", "program": "dft", "known_error": "On metals of V to Ni other than oxides and halides in our tests, it told rightly whether a magnet has a net moment or is an antiferromagnet in 82 of 96, made strong magnets' net moments 14% too large on average, and gave moments to 13 of 22 that have no magnetic order. Its competing phases and elements may have used any of our builds. Put on one zero, their energies agreed within 0.13 meV per atom in nine of ten, but about one magnetic run in fifty ended in another state."}, "notes": ["The moments are spins alone, and a site's is that within a sphere whose radius is about 0.4 of its atom's shortest bond.", "The values with spin–orbit coupling rest on a further run, with no atom moved and the spins started along c. All the others leave it out.", "Plain r²SCAN's moments in the antiferromagnetic metals that we tested were about right where the measured ones are large, but 1 to 2 μB too high where those are about 2 μB or less. Plain r²SCAN also gives moments, small or large, to many metals that have no magnetic order."], "caution": "Some of these results are doubtful; see the notes after them.", "values": {"magnetic_order": "antiferromagnetic", "kind_of_order_is_decided_in_this_method": true, "net_moment_μB_per_formula_unit": 0.0, "site_moments_μB": {"Mn": [4.2, -4.2]}, "with_spin_orbit": {"sizes_of_spin_moments_μB": {"Mn": 4.18}}, "without_it_on_the_same_k_points": {"sizes_of_spin_moments_μB": {"Mn": 4.19}}, "list_of_orders": [{"order": "the ground state's order (spins opposed in none of the Mn–Mn pairs at 4.48 Å, all at 6.29 Å and all at 7.04 Å)", "energy_meV_per_magnetic_atom": -1.7}, {"order": "parallel spins", "energy_meV_per_magnetic_atom": 0}, {"order": "spins opposed in none of the Mn–Mn pairs at 4.48 Å, none at 6.29 Å and half at 7.04 Å", "energy_meV_per_magnetic_atom": 10.8}, {"order": "spins opposed in all of the Mn–Mn pairs at 4.48 Å, none at 6.29 Å and none at 7.04 Å", "energy_meV_per_magnetic_atom": 16.6}]}, "structure": {"cell": {"a": 4.462, "b": 6.366, "c": 7.012, "beta": 108.19}, "sites": [["Mn", "1a", 0, 0, 0], ["Au", "2j", 0.5, 0.2574, 0], ["Au", "4o", 0.1719, 0.2492, 0.3399], ["Zn", "1b", 0, 0.5, 0], ["Zn", "2m", 0.3367, 0, 0.6771], ["Zn", "2n", 0.3323, 0.5, 0.6685]], "relaxed_in": "r²SCAN", "starting_structure": "a calculated one from the Alexandria database"}, "ground_state": {"method": "r²SCAN", "program": "dft", "energy_above_hull_meV_per_atom": 10}, "notes_on_the_results": {"notes": ["By their coarse meshes of k-points, the list's energies can be several meV off.", "The crystal's structure is within 0.1 Å of space group Cmmm.", "Spins are parallel out to 4.46 Å, and opposed in all of the Mn–Mn pairs at 6.37 Å and in all at 7.01 Å. The spins form alternating (011) layers, 4.6 Å apart.", "This is the lowest state found from nine collinear starts. The list's distances and energies, per Mn, are from rougher runs with fewer k-points, on the structure relaxed from parallel spins. With the two compared states relaxed and with the full k-points, this state lies 21 meV per Mn below parallel spins. The list leaves out further states, from +16.9 up.", "This order ends lower than in the list, after a relaxation that strains the crystal by up to 1.3%."]}}